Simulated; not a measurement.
{"formula": "Ba3ZnRu2O9", "space_group": "P-3m1", "property": "refractive index and optical absorption", "method": {"name": "r²SCAN by independent particles, moved to HSE06's gap, without excitons, local fields, phonons or spin–orbit coupling", "program": "dft", "known_error": "We have no test on magnets, and in our tests on 54 other crystals with direct gaps over 1.2 eV, it missed the refractive index measured below the gap by 3% on average."}, "notes": ["In a magnet one shift for all transitions is crude, and those within an ion's own shell, which colour many such crystals, are missing.", "The onsets share the error of HSE06's gap. In our one test on a magnet of a 4d or 5d metal HSE06's gap was about 2 eV wider than the measured one, and in 44 magnetic insulators of 3d metals it missed by 0.7 eV on average.", "The remaining notes are on the crystal's structure and ground state.", "r²SCAN can choose the wrong magnetic order, or give one to a crystal that really has none."], "caution": "The crystal's structure or ground state is in some doubt; see the notes after the results.", "values": {"refractive_index_at_long_wavelengths": 2.54, "electronic_permittivity": 6.44, "refractive_index_at_589_nm": 2.81, "refractive_index_at_589_nm_by_polarisation": {"across c": 2.79, "along c": 2.83}, "birefringence_at_long_wavelengths": 0.014, "birefringence_at_589_nm": 0.04, "abbe_number": null, "onset_of_direct_absorption_at_1_per_μm_eV": 2.8, "onset_above_band_gap_eV": 0.25, "onset_of_direct_absorption_at_10_per_μm_eV": 2.91, "direct_absorption_at_589_nm_per_μm": 0, "efficiency_of_an_ideal_solar_cell_0.5_μm_thick_by_direct_absorption_percent": 7.3}, "structure": {"cell": {"a": 5.697, "c": 6.983}, "sites": [["Ba", "1a", 0, 0, 0], ["Ba", "2d", "1/3", "2/3", 0.3358], ["Zn", "1b", 0, 0, 0.5], ["Ru", "2d", "1/3", "2/3", 0.8307], ["O", "3e", 0.5, 0, 0], ["O", "6i", 0.1733, 0.8267, 0.6762]], "relaxed_in": "r²SCAN", "starting_structure": "a calculated one from the Alexandria database"}, "ground_state": {"method": "r²SCAN", "program": "dft", "energy_above_hull_meV_per_atom": 10, "magnetic_order": "antiferromagnetic"}, "notes_on_the_results": {"notes": ["Every transition is moved up by 1.28 eV, which makes the least direct gap 2.61 eV, as in HSE06. The band gap in HSE06 is 2.55 eV, and without phonons nothing is absorbed between the two.", "The transition across r²SCAN's least direct gap, at M, is forbidden or nearly so: its Kane energy 2|p|²/m is under 0.01 eV. The first transition at that point whose mean Kane energy is 1 eV or more lies 2.68 eV higher.", "Some polarisation reaches 1 per μm at 2.73 eV, and at 2.82 eV all of them do, a spread of 0.09 eV. By axis, it is first reached at 2.82 eV across c and 2.73 eV along c.", "Up to 10 eV, the mean ε₂, smoothed by 0.1 eV, has peaks of 11 at 3.0 eV, 7.3 at 4.4 eV and 6.6 at 5.4 eV.", "The mean index rises by 0.3610 from 656 to 486 nm, for an Abbe number of 5.0, which doesn't count, since the crystal absorbs at or near those wavelengths.", "Sunlight (AM1.5G) offers 5.6 mA/cm² above the band gap of 2.55 eV, of which a film 500 nm thick on a mirror, with no reflection at its front, absorbs 3.5 by direct transitions. With only the radiative loss of a perfect absorber with that gap, a film's efficiency would be 7.3%.", "The remaining notes are on the crystal's structure and ground state.", "The crystal lies 10 meV per atom above another structure of this formula, one from the Materials Project in space group P6_3/mmc.", "Without a U, the gap in r²SCAN of a compound with moments on an open d shell can be several times too narrow.", "The ground state leaves out spin–orbit coupling, which is strong on Ru, and can change or remove the moments, and with them the order and any gap."]}, "run_times": {"this_property": ["HSE06 single point with band energies (15 atoms, 36 k-points, bands at 3 k-points, spin-polarised): 55 s on 16 vCPUs (Intel Xeon).", "r²SCAN single point with independent-particle optics (15 atoms, 243 k-points, 133 bands, k·p interpolation between the k-points, spin-polarised): 69 s on 16 vCPUs (Intel Xeon).", "r²SCAN single point with independent-particle optics (15 atoms, 243 k-points, 1 k-point for the optics, 45 empty bands, spin-polarised): 48 s on 16 vCPUs (Intel Xeon).", "Together these used 46 vCPU-minutes."]}}